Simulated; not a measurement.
{"formula": "NaCaB5O6(OH)6·5H2O", "space_group": "P-1", "property": "relaxed structure and ground state", "method": {"name": "revPBE", "program": "dft", "in_general": "The crystal is relaxed with density functional theory in a plane-wave PAW code, using revPBE, a GGA functional, with spin. DFT starts from a learned potential's guess (PET-MAD or PET-OMat) where that lies near the starting structure, and from the starting structure too where the guess goes far. A few collinear magnetic orders are tried wherever a moment survives, and the relaxation keeps the starting symmetry unless such an order lowers it. All this is at 0 K, for perfectly ordered crystals, without zero-point energy, spin–orbit coupling, a Hubbard U or long-range dispersion forces."}, "values": {"volume_Å3_per_atom": 9.55, "density_g_per_cm3": 1.76, "formation_energy_eV_per_atom": -1.52, "band_gap_eV": 5.06, "least_direct_gap_eV": 5.06, "magnetic_order": "none"}, "structure": {"cell": {"a": 6.916, "b": 9.378, "c": 13.282, "alpha": 104, "beta": 90.12, "gamma": 113.17}, "sites": [["Na", "2i", 0.2384, 0.469, 0.0017], ["Ca", "2i", 0.3183, 0.1375, 0.5202], ["H", "2i", 0.0261, 0.797, 0.5486], ["H", "2i", 0.0831, 0.569, 0.8353], ["H", "2i", 0.0873, 0.0764, 0.704], ["H", "2i", 0.0994, 0.1016, 0.9192], ["H", "2i", 0.1288, 0.1444, 0.1111], ["H", "2i", 0.1426, 0.369, 0.3047], ["H", "2i", 0.1333, 0.826, 0.8221], ["H", "2i", 0.2592, 0.4373, 0.6283], ["H", "2i", 0.3067, 0.0686, 0.7224], ["H", "2i", 0.3337, 0.1935, 0.9701], ["H", "2i", 0.2462, 0.5971, 0.4675], ["H", "2i", 0.3245, 0.797, 0.0922], ["H", "2i", 0.329, 0.7898, 0.9713], ["H", "2i", 0.5053, 0.5167, 0.6186], ["H", "2i", 0.4127, 0.377, 0.8043], ["H", "2i", 0.5021, 0.436, 0.1736], ["B", "2i", 0.0921, 0.6638, 0.2319], ["B", "2i", 0.1963, 0.7761, 0.4228], ["B", "2i", 0.2355, 0.1827, 0.2649], ["B", "2i", 0.3298, 0.9562, 0.2979], ["B", "2i", 0.4193, 0.8324, 0.7784], ["O", "2i", -0.0005, 0.4693, 0.8555], ["O", "2i", 0.0669, 0.1132, 0.1732], ["O", "2i", 0.0597, 0.8458, 0.4904], ["O", "2i", 0.064, 0.6444, 0.331], ["O", "2i", 0.2116, 0.3202, 0.3404], ["O", "2i", 0.1903, 0.1911, 0.9774], ["O", "2i", 0.207, 0.8083, 0.2111], ["O", "2i", 0.2192, 0.065, 0.3237], ["O", "2i", 0.2401, 0.1352, 0.7017], ["O", "2i", 0.2325, 0.7722, 0.8252], ["O", "2i", 0.3743, 0.4187, 0.5935], ["O", "2i", 0.304, 0.7134, 0.4871], ["O", "2i", 0.3639, 0.9103, 0.3932], ["O", "2i", 0.3841, 0.7615, 0.0278], ["O", "2i", 0.4467, 0.2436, 0.2229], ["O", "2i", 0.461, 0.9631, 0.7394], ["O", "2i", 0.4815, 0.4771, 0.8593]], "relaxed_in": "revPBE", "starting_structure": "a measured one from the Crystallography Open Database", "before_relaxation": {"space_group": "P-1", "cell": {"a": 6.678, "b": 8.816, "c": 12.87, "alpha": 104.98, "beta": 90.36, "gamma": 109.05}, "sites": [["Na", "2i", 0.2438, 0.4774, 0.0015], ["Ca", "2i", 0.3042, 0.1422, 0.5256], ["H", "2i", 0.025, 0.807, 0.545], ["H", "2i", 0.078, 0.555, 0.842], ["H", "2i", 0.088, 0.092, 0.718], ["H", "2i", 0.113, 0.12, 0.931], ["H", "2i", 0.122, 0.134, 0.127], ["H", "2i", 0.128, 0.379, 0.331], ["H", "2i", 0.147, 0.811, 0.813], ["H", "2i", 0.229, 0.439, 0.627], ["H", "2i", 0.285, 0.086, 0.73], ["H", "2i", 0.294, 0.192, 0.973], ["H", "2i", 0.302, 0.603, 0.478], ["H", "2i", 0.336, 0.798, 0.078], ["H", "2i", 0.338, 0.809, 0.979], ["H", "2i", 0.418, 0.513, 0.634], ["H", "2i", 0.421, 0.392, 0.816], ["H", "2i", 0.487, 0.445, 0.165], ["B", "2i", 0.1005, 0.6536, 0.23], ["B", "2i", 0.2166, 0.7656, 0.4263], ["B", "2i", 0.2179, 0.1891, 0.276], ["B", "2i", 0.3315, 0.9494, 0.2998], ["B", "2i", 0.4276, 0.8263, 0.7697], ["O", "2i", 0.0025, 0.4776, 0.8597], ["O", "2i", 0.0631, 0.1132, 0.1772], ["O", "2i", 0.0735, 0.842, 0.4932], ["O", "2i", 0.0888, 0.6299, 0.3308], ["O", "2i", 0.1639, 0.3183, 0.3531], ["O", "2i", 0.185, 0.1925, 0.9794], ["O", "2i", 0.2071, 0.8015, 0.211], ["O", "2i", 0.216, 0.065, 0.3323], ["O", "2i", 0.224, 0.1462, 0.7106], ["O", "2i", 0.2405, 0.7617, 0.813], ["O", "2i", 0.3302, 0.4293, 0.6021], ["O", "2i", 0.3317, 0.7008, 0.4915], ["O", "2i", 0.3792, 0.8976, 0.3934], ["O", "2i", 0.3893, 0.7748, 0.0235], ["O", "2i", 0.4333, 0.2591, 0.2398], ["O", "2i", 0.4664, 0.9711, 0.7424], ["O", "2i", 0.487, 0.4707, 0.8586]]}}, "measured": ["The calculation began from the structure of COD 9000600 (Ghose et al., American Mineralogist 63, 160, 1978)."], "notes_on_the_results": {"notes": ["Relaxed NaCaB₅O₆(OH)₆·5H₂O: space group P-1, 80 atoms in the primitive cell, 9.55 Å³ per atom, 1.76 g/cm³", "Neighbours: Na has 6 O at 2.43 to 2.62 Å [NaO₆ octahedron, angles 81 to 108°]. Ca has 8 O at 2.45 to 2.71 Å. H1 has 1 O at 0.98 Å, and faces 1 O at 2.34 Å (O–H···O 151°). H2, H3, H4, H5, H9, H10, H12, H13, H14 and H16 have 1 O at 0.98 to 0.99 Å, and face 1 O at 1.76 to 2.00 Å (O–H···O 158 to 173°). H6 has 1 O at 0.97 Å, and faces 1 O at 2.76 Å (O–H···O 130°, beyond van der Waals contact). H7 has 1 O at 1.01 Å, and faces 1 O at 1.69 Å (O–H···O 168°). H8 and H15 have 1 O at 0.97 to 0.98 Å, and face 1 O at 2.18 to 2.19 Å (O–H···O 152 to 171°). H11 has 1 O at 0.97 Å, and faces 1 O at 2.65 Å (O–H···O 151°). B1 and B5 have 3 O at 1.37 to 1.41 Å. B2, B3 and B4 have 4 O at 1.47 to 1.53 Å. O1 has 1 H at 0.99 Å, 1 B at 1.41 Å and 2 Na at 2.55 and 2.62 Å. O2, O5 and O10 have 1 H at 0.97 to 1.01 Å and 1 B at 1.41 to 1.51 Å. O3 has 1 H at 0.98 Å, 1 B at 1.53 Å and 2 Ca at 2.54 and 2.68 Å. O4, O7, O15 and O16 have 2 B at 1.37 to 1.51 Å (120 to 121° apart). O6 and O14 have 2 H at 0.98 to 0.99 Å (105 to 108° apart) and 1 Na at 2.43 to 2.45 Å. O8 has 2 B at 1.47 and 1.48 Å (122° apart) and 1 Ca at 2.55 Å. O9 and O11 have 2 H at 0.97 to 0.99 Å (105 to 108° apart) and 1 Ca at 2.45 to 2.47 Å. O12 has 1 H at 0.97 Å, 1 B at 1.49 Å and 1 Ca at 2.45 Å. O13 has 2 B at 1.47 and 1.48 Å (121° apart) and 2 Ca at 2.51 and 2.71 Å. O17 has 2 H at 0.98 Å (106° apart) and 2 Na at 2.49 and 2.53 Å (Na–O–Na 86°). The shortest Na–Na distance is 3.43 Å.", "The strongest bonds, judged by their lengths, form layers, and the shortest contact between those is H–O at 1.81 Å. Between atoms other than H it is O–O at 2.79 Å.", "DFT ends in this structure both from the starting structure and from a learned potential's guess.", "Formation energy: −1.520 eV per atom, from bcc Na (space group Im-3m), fcc Ca (space group Fm-3m), H₂ molecules, α-rhombohedral B (space group R-3m) and O₂ molecules.", "Magnetism: no moments survive from a start with parallel spins.", "Band gap (revPBE): 5.06 eV, direct, at Γ. The valence bands are as high at the zone-boundary point k = (0, 0.5, −0.5), to within 0.01 eV. Here k is in the reciprocal axes of the conventional cell."]}, "run_times": {"this_calculation": ["The learned potential PET-MAD, first guess at the structure, which DFT may not use (80 atoms): 41 s on 4 vCPUs (AMD EPYC).", "revPBE single point, 2 runs (80 atoms, 18 k-points, spin-polarised): 19 to 23 s each on 16 vCPUs.", "revPBE relaxation, 5 runs (80 atoms): from 16 s (18 k-points, 2 steps) to 71 s (12 k-points, 12 steps) on 16 vCPUs, summing to 2.8 min.", "revPBE single point with band energies, 2 runs (80 atoms, 18 k-points): 23 s (bands at 29 k-points) and 72 s (bands at 94 k-points) on 16 vCPUs.", "Together these used 85 vCPU-minutes."]}}